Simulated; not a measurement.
{"formula": "IrO2", "space_group": "P4_2/mnm", "property": "vacancy", "of": {"defect": "Ir vacancy", "charge": 0}, "method": {"name": "r²SCAN supercell, relaxed in a fixed cell", "program": "dft", "known_error": "In 25 pure metals the vacancy's energy was 0.3 eV from the measured one on average and up to 1.1 eV off; no alloy or metallic compound was checked, and of magnetic compounds only two oxides, whose O vacancies were 0.3 and 0.9 eV too high."}, "notes": ["It is in a supercell of 72 atoms that repeats every 9.5 Å.", "In the compound the chemical potential of Ir is at most its element's, and wherever it is lower, the vacancy costs less by as much.", "The values leave out spin–orbit coupling."], "values": {"formation_energy_with_its_atom_put_in_its_element_eV": 3.92, "the_same_with_no_atom_moved_eV": 4.81, "element_as": "fcc Ir (space group Fm-3m)", "change_of_net_moment_muB": 0.0}, "structure": {"cell": {"a": 4.487, "c": 3.162}, "sites": [["Ir", "2a", 0, 0, 0], ["O", "4f", 0.3086, 0.3086, 0]], "relaxed_in": "r²SCAN", "starting_structure": "a measured one from the Crystallography Open Database"}, "ground_state": {"method": "r²SCAN", "program": "dft", "energy_above_hull_meV_per_atom": 0, "magnetic_order": "none"}, "notes_on_the_results": {"notes": ["Relaxing moves the nearest atoms: 6 O by 0.06 Å outwards on average.", "A learned potential (PET-OMat) gave DFT its first guess, and found no other low minimum by pushing the atoms around this vacancy."]}, "run_times": {"this_property": ["The learned potential PET-OMat, relaxations of a supercell with a vacancy (71 atoms, 1 defect position): 43 s on 16 vCPUs (AMD EPYC).", "r²SCAN relaxation in a fixed cell, 2 runs (3×3×3 k-mesh, 4 steps): 85 s (72 atoms) and 91 s (71 atoms) on 16 vCPUs (AMD EPYC).", "r²SCAN single point, 5 runs: from 11 s (6 atoms, 2,160 k-points) to 9.0 min (71 atoms, 180 k-points) on 16 vCPUs, summing to 18 min.", "r²SCAN single point (6 atoms, 324 k-points): 4 s on 4 vCPUs (AMD EPYC).", "Together these used 5.7 vCPU-hours.", "Its runs, timed or not, include those on the perfect crystal, but not any shared ones behind its element's energy."]}}